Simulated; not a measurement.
{"series": "Permittivity and gap: perovskite ATiO₃ with 4 La for A and 4 Sc for Ti in 8 formula units, with its cations in a quasi-random order, stress-free", "what_changes": "A", "about": "These values are gathered from the members' own records, and the series may have further members that aren't given here. A pair of members is compared in the methods that have both. The methods disagree on it if two put it in opposite orders, each by more than any stated margin, and it's otherwise too close to tell if one is within that margin. Signs are counted likewise. A percentage is null where the mean size is within the margin. Agreement between methods doesn't show that they're right.", "quantities": [{"quantity": "1000 over the mean static permittivity", "methods_and_checks": [{"for": ["Ba"], "about": "DFT in VASP at 0 K, in small ordered cells, from structures that the learned potential PET-MAD proposed. Each functional has its own relaxations. A ferroelectric cell's permittivity is that of one frozen domain. So a dopant or strain that makes it more polar can lower it here, and yet raise it at room temperature, by bringing the Curie point nearer. No such permittivity has a check against measurements. Of the checks against measurements that bear on such cells, r²SCAN+rVV10 passed 2 and missed 3, as the members' records say. It missed the check of changes with doping and alloying. A doped cell is one arrangement in one shape of cell, either of which can decide the sign of a change."}, {"for": ["Ca"], "about": "DFT in VASP at 0 K, in small ordered cells, from structures that the learned potential PET-MAD proposed. Each functional has its own relaxations. A ferroelectric cell's permittivity is that of one frozen domain. So a dopant or strain that makes it more polar can lower it here, and yet raise it at room temperature, by bringing the Curie point nearer. No such permittivity has a check against measurements. Of the checks against measurements that bear on such cells, r²SCAN+rVV10 passed 2 and missed 3, as the members' records say. It missed the check of changes with doping and alloying. A doped cell is one arrangement in one shape of cell, either of which can decide the sign of a change. Undoped CaTiO₃'s permittivity in r²SCAN+rVV10 is about 290 to 590 along its axes, against a measured 170 at room temperature (quoted by Železný and others)."}, {"for": ["Sr"], "about": "DFT in VASP at 0 K, in small ordered cells, from structures that the learned potential PET-MAD proposed. Each functional has its own relaxations. A ferroelectric cell's permittivity is that of one frozen domain. So a dopant or strain that makes it more polar can lower it here, and yet raise it at room temperature, by bringing the Curie point nearer. No such permittivity has a check against measurements. Of the checks against measurements that bear on such cells, r²SCAN+rVV10 passed 2 and missed 3, as the members' records say. It missed the check of changes with doping and alloying. A doped cell is one arrangement in one shape of cell, either of which can decide the sign of a change. Undoped SrTiO₃ is slightly ferroelectric here in r²SCAN+rVV10 and PBEsol, but not in the LDA, so a change that undoes this can raise its permittivity. The real crystal isn't polar even when cold, because of its ions' quantum motion, which is left out here."}], "members": [{"member": "Ba", "note": "As the cell repeats, its added La and Sc atoms form an endless network of sites under 4 Å apart. By formal charges, its ions' shifts give a polarisation in µC/cm² of 15.1 in r²SCAN+rVV10, 17 in PBEsol and 14.7 in the LDA. Its own record lists a doubt.", "r²SCAN+rVV10": 20.3, "PBEsol": 18.8, "LDA": 18.5}, {"member": "Ca", "note": "As the cell repeats, its added La and Sc atoms form an endless network of sites under 4 Å apart. By formal charges, its ions' shifts give a polarisation in µC/cm² of 4.9 in r²SCAN+rVV10, 6.2 in PBEsol and 3.7 in the LDA. Its own record lists a doubt.", "r²SCAN+rVV10": 11.2, "PBEsol": 17.6, "LDA": 9.1}, {"member": "Sr", "note": "As the cell repeats, its added La and Sc atoms form an endless network of sites under 4 Å apart. By formal charges, its ions' shifts give a polarisation in µC/cm² of 10.4 in r²SCAN+rVV10, 11.6 in PBEsol and 9.7 in the LDA. Its own record lists a doubt.", "r²SCAN+rVV10": 19.5, "PBEsol": 20.0, "LDA": 17.1}], "agreement": {"margin": 0.4, "all methods": {"on_each_member's_sign": {"agree": 3, "disagree": 0}, "on_each_pair's_order": {"agree": 2, "disagree": 1}}, "PBEsol against r²SCAN+rVV10": {"on_each_member's_sign": {"agree": 3, "disagree": 0}, "on_each_pair's_order": {"agree": 2, "disagree": 1}, "mean_difference": 1.8, "mean_absolute_difference_as_percent_of_the_mean_size": 16.5, "mean_absolute_difference_in_changes_between_members_as_percent_of_their_mean_size": 86.8}, "LDA against r²SCAN+rVV10": {"on_each_member's_sign": {"agree": 3, "disagree": 0}, "on_each_pair's_order": {"agree": 3, "disagree": 0}, "mean_difference": -2.1, "mean_absolute_difference_as_percent_of_the_mean_size": 12.4, "mean_absolute_difference_in_changes_between_members_as_percent_of_their_mean_size": 6.6}}}, {"quantity": "the permittivity between fields of ±1 MV/cm along the most polarisable axis", "methods_and_checks": ["DFT in VASP at 0 K, in small ordered cells, from structures that the learned potential PET-MAD proposed. Each functional has its own relaxations. Of the checks against measurements that bear on such cells, r²SCAN+rVV10 passed none and missed 1, as the members' records say. A doped cell is one arrangement in one shape of cell, either of which can decide the sign of a change."], "members": [{"member": "Ba", "note": "As the cell repeats, its added La and Sc atoms form an endless network of sites under 4 Å apart. Its own record lists a doubt.", "r²SCAN+rVV10": 53.0, "PBEsol": 56.1, "LDA": 111.0}, {"member": "Ca", "note": "As the cell repeats, its added La and Sc atoms form an endless network of sites under 4 Å apart. The field switches it in r²SCAN+rVV10 and PBEsol. Its own record lists a doubt.", "r²SCAN+rVV10": 84.4, "PBEsol": 90.0, "LDA": 76.2}, {"member": "Sr", "note": "As the cell repeats, its added La and Sc atoms form an endless network of sites under 4 Å apart. The field switches it in every functional. Its own record lists a doubt.", "r²SCAN+rVV10": 95.3, "PBEsol": 99.8, "LDA": 84.6}], "agreement": {"margin": 2.5, "all methods": {"on_each_member's_sign": {"agree": 3, "disagree": 0}, "on_each_pair's_order": {"agree": 1, "disagree": 2}}, "PBEsol against r²SCAN+rVV10": {"on_each_member's_sign": {"agree": 3, "disagree": 0}, "on_each_pair's_order": {"agree": 3, "disagree": 0}, "mean_difference": 4.4, "mean_absolute_difference_as_percent_of_the_mean_size": 5.7, "mean_absolute_difference_in_changes_between_members_as_percent_of_their_mean_size": 5.9}, "LDA against r²SCAN+rVV10": {"on_each_member's_sign": {"agree": 3, "disagree": 0}, "on_each_pair's_order": {"agree": 1, "disagree": 2}, "mean_difference": 13.0, "mean_absolute_difference_as_percent_of_the_mean_size": 33.0, "mean_absolute_difference_in_changes_between_members_as_percent_of_their_mean_size": 162.4}}}, {"quantity": "the gap, in eV", "methods_and_checks": ["DFT in VASP at 0 K, in small ordered cells, from structures that the learned potential PET-MAD proposed. Each functional has its own relaxations, but for the hybrids and any G₀W₀, which are on the r²SCAN+rVV10 structures. Of the checks against measurements that bear on such cells, HSE06 passed 1 and missed none, as the members' records say. A doped cell is one arrangement in one shape of cell, either of which can decide the sign of a change."], "members": [{"member": "Ba", "note": "As the cell repeats, its added La and Sc atoms form an endless network of sites under 4 Å apart. Its own record lists a doubt.", "r²SCAN+rVV10": 3.02, "PBEsol": 2.63, "LDA": 2.49, "HSE06": 4.2, "dielectric-dependent hybrid": 4.29}, {"member": "Ca", "note": "As the cell repeats, its added La and Sc atoms form an endless network of sites under 4 Å apart. Its own record lists a doubt.", "r²SCAN+rVV10": 2.9, "PBEsol": 2.55, "LDA": 2.42, "HSE06": 4.09, "dielectric-dependent hybrid": 4.21}, {"member": "Sr", "note": "As the cell repeats, its added La and Sc atoms form an endless network of sites under 4 Å apart. Its own record lists a doubt.", "r²SCAN+rVV10": 2.9, "PBEsol": 2.55, "LDA": 2.41, "HSE06": 4.1, "dielectric-dependent hybrid": 4.23}], "agreement": {"margin": 0.02, "all methods": {"on_each_member's_sign": {"agree": 3, "disagree": 0}, "on_each_pair's_order": {"agree": 2, "disagree": 0, "too_close_to_tell": 1}}, "PBEsol against r²SCAN+rVV10": {"on_each_member's_sign": {"agree": 3, "disagree": 0}, "on_each_pair's_order": {"agree": 2, "disagree": 0, "too_close_to_tell": 1}, "mean_difference": -0.363, "mean_absolute_difference_as_percent_of_the_mean_size": 12.4, "mean_absolute_difference_in_changes_between_members_as_percent_of_their_mean_size": 33.3}, "LDA against r²SCAN+rVV10": {"on_each_member's_sign": {"agree": 3, "disagree": 0}, "on_each_pair's_order": {"agree": 2, "disagree": 0, "too_close_to_tell": 1}, "mean_difference": -0.5, "mean_absolute_difference_as_percent_of_the_mean_size": 17.0, "mean_absolute_difference_in_changes_between_members_as_percent_of_their_mean_size": 41.7}, "HSE06 against r²SCAN+rVV10": {"on_each_member's_sign": {"agree": 3, "disagree": 0}, "on_each_pair's_order": {"agree": 2, "disagree": 0, "too_close_to_tell": 1}, "mean_difference": 1.19, "mean_absolute_difference_as_percent_of_the_mean_size": 40.5, "mean_absolute_difference_in_changes_between_members_as_percent_of_their_mean_size": 16.7}, "dielectric-dependent hybrid against r²SCAN+rVV10": {"on_each_member's_sign": {"agree": 3, "disagree": 0}, "on_each_pair's_order": {"agree": 2, "disagree": 0, "too_close_to_tell": 1}, "mean_difference": 1.3, "mean_absolute_difference_as_percent_of_the_mean_size": 44.3, "mean_absolute_difference_in_changes_between_members_as_percent_of_their_mean_size": 50.0}}}]}